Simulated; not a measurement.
{"formula": "Y2Pt2Al3", "space_group": "C2/m", "property": "Bader charges", "method": {"name": "r²SCAN, with Bader's analysis of the density", "program": "our DFT code", "known_error": "In our tests on over 100 crystals, our DFT code's and VASP's mean charges of an element differed by 0.01 e in the median, and by about 0.3 e at most, in perchlorates, where our DFT code's match a calculation with all the electrons."}, "notes": ["Sites are numbered by element in the order of the structure's list, and are given only where an element's atoms differ by 0.05 e or more.", "A Bader charge is not an oxidation state: in a salt it's usually smaller, and in an alloy it also counts how the atoms share the space.", "Our own script averages the atoms' charges, and gives any maximum of the density on a bond between two like atoms of a non-metal or metalloid to those atoms.", "Electrons between the atoms, as in an electride, count as an atom's unless the density has a maximum there.", "The values leave out spin–orbit coupling."], "caution": "The crystal's structure or ground state is in some doubt; see the notes after the results.", "values": {"mean_charges_e": {"Y": 1.68, "Pt": -3.48, "Al": 1.2}, "charges_of_unlike_sites_e": {"Al1": 1.4, "Al2": 1.1}, "mean_basin_volumes_Å3": {"Y": 15.9, "Pt": 34.3, "Al": 12.0}}, "structure": {"cell": {"a": 10.407, "b": 4.182, "c": 6.962, "beta": 115.93}, "sites": [["Y", "4i", 0.3564, 0, 0.2228], ["Pt", "4i", 0.3603, 0, 0.7865], ["Al", "2a", 0, 0, 0], ["Al", "4i", 0.1355, 0, 0.4383]], "relaxed_in": "r²SCAN", "starting_structure": "a calculated one from the Alexandria database"}, "ground_state": {"method": "r²SCAN", "program": "our DFT code", "energy_above_hull_meV_per_atom": 67, "magnetic_order": "ferromagnetic", "kind_of_order_is_decided_in_this_method": false}, "notes_on_the_results": {"notes": ["The remaining notes are on the crystal's structure and ground state.", "The magnetic order is undecided, since the lowest states are too close to rank with confidence. DFT often gives a metal weak moments that the real one lacks, so this one's may not be real."]}, "run_times": {"this_property": ["Our DFT code, r²SCAN single point with Bader charges (7 atoms, 672 k-points, spin-polarised): 34 s on 16 vCPUs (AMD EPYC)."]}}